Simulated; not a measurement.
{"material": "amorphous Ge₄₁Sb₇Se₂₈S₂₄", "nominal_atomic_percent": {"Ge": 41.0, "S": 24.0, "Sb": 7.0, "Se": 28.0}, "how_its_cells_were_made": "A learned potential (a NEP) cooled 6 melts of about 100 atoms (starting temperature 1200 K) at 0.7 K/ps, under 0.3 GPa, and another, PET-MAD, annealed them. VASP, in r²SCAN+rVV10 without spin, then relaxed each glass's atoms and volume at 0 K. The melts were cooled under a load, which was chosen to bring six trial glasses near their measured densities. So fast a quench leaves more disorder than a real glass has, and the composition may really crystallise or unmix.", "cell": "Number 2 of 6. One cell's values scatter about the glass's.", "atoms_in_the_cell": {"Ge": 41, "S": 24, "Sb": 8, "Se": 28}, "structure": {"method": "A learned potential's quench, last relaxed in r²SCAN+rVV10 by our DFT code.", "cubic_cell_side_angstrom": 13.92, "positions_angstrom": {"Ge": [[2.6, 9.43, 11.63], [12.06, 6.71, 3.66], [1.29, 12.13, 0.11], [10.02, 12.65, 3.74], [10.05, 6.56, 11.31], [12.78, 1.48, 0.2], [5.32, 7.31, 6.66], [8.63, 13.37, 13.68], [4.24, 7.02, 10.91], [1.22, 9.85, 2.92], [7.57, 0.78, 4.65], [4.07, 10.84, 5.47], [9.84, 2.72, 11.75], [7.29, 3.91, 3.23], [5.5, 5.21, 9.71], [11.59, 8.86, 13.91], [9.35, 13.53, 10.21], [4.23, 13.34, 10.38], [9.07, 6.03, 5.33], [1.93, 7.11, 9.03], [8.12, 8.33, 8.74], [5.11, 0.15, 7.03], [11.74, 0.86, 6.08], [1.27, 13.6, 6.68], [8.6, 0.22, 7.89], [0.14, 7.6, 2.56], [7.78, 4.21, 9.31], [3.67, 6.2, 0.78], [6.3, 4.15, 13.2], [0.09, 11.18, 4.83], [12.25, 5.24, 13.73], [6.89, 7.16, 4.74], [5.58, 6.26, 2.73], [11.58, 13.3, 11.32], [5.11, 11.88, 13.07], [8.39, 11.93, 6.59], [1.21, 11.59, 11.64], [9.33, 9.93, 12.17], [9.17, 1.22, 1.38], [3.49, 11.43, 0.9], [9.86, 9.27, 4.22]], "S": [[10.75, 10.76, 2.79], [8.41, 4.69, 11.6], [8.5, 11.39, 10.4], [10.05, 7.45, 2.93], [5.9, 8.56, 8.46], [8.89, 3.84, 4.75], [10.68, 12.53, 5.88], [13.07, 3.83, 5.57], [13.35, 0.18, 7.77], [5.26, 4.3, 3.98], [9.99, 2.93, 0.21], [8.15, 8.05, 11.0], [3.64, 8.55, 5.86], [13.82, 10.91, 1.36], [1.71, 9.31, 9.5], [4.76, 0.07, 12.7], [6.61, 1.31, 8.25], [10.01, 7.14, 13.55], [7.49, 5.41, 1.62], [10.18, 1.79, 7.53], [5.07, 3.3, 11.01], [5.27, 0.88, 4.94], [1.92, 13.33, 10.45], [7.16, 1.82, 2.38]], "Sb": [[12.93, 11.27, 10.17], [9.84, 10.36, 8.37], [2.77, 0.88, 2.87], [1.27, 4.42, 6.79], [0.09, 5.74, 10.57], [11.79, 6.15, 6.26], [0.2, 3.69, 3.01], [2.88, 3.11, 12.3]], "Se": [[0.38, 3.63, 9.15], [7.53, 9.48, 4.61], [10.83, 12.45, 13.45], [2.34, 5.67, 12.01], [4.4, 12.89, 2.53], [4.61, 5.12, 7.41], [5.6, 6.61, 13.05], [0.72, 13.68, 4.27], [3.38, 9.32, 1.94], [13.72, 7.31, 0.17], [7.3, 11.4, 0.02], [11.77, 4.68, 2.39], [1.43, 0.55, 0.63], [11.23, 8.98, 6.14], [5.35, 11.77, 7.5], [3.97, 3.6, 0.72], [2.94, 1.13, 7.53], [1.62, 5.85, 3.27], [1.74, 11.24, 6.75], [12.87, 1.35, 11.67], [8.81, 6.13, 8.04], [10.88, 0.81, 2.99], [4.72, 10.81, 10.98], [7.95, 0.83, 11.81], [7.73, 12.59, 3.35], [11.81, 9.19, 11.33], [0.28, 3.6, 0.13], [0.65, 6.95, 6.88]]}}, "density": {"method": "The volume that VASP's r²SCAN+rVV10 gave after the learned potential's quench.", "known_error": "It was about 4% under the measured density in 32 chalcogenide glasses and films.", "g_per_cm3": 4.27}, "thermal_conductivity": {"method": "Calculated by the harmonic theory of Allen and Feldman, in r²SCAN+rVV10 without spin, by our plane-wave PAW DFT code. That relaxed the cell's atoms again at its volume, to 0.003 eV/Å, and found its force constants by perturbation theory, at 300 eV and Γ. They were interpolated to 4×4×4 wavevectors, with the long-ranged forces of the Born charges. A mode's diffusivity sums its couplings to the others by the heat flux, and we gave that sum's delta function a Gaussian's standard deviation of 0.46 meV, which is four spacings of the lower half of the modes. The modes have Bose–Einstein statistics, and the structure is frozen at every temperature. Anharmonicity, the long free paths of sound waves, any electrons' heat and a film's interfaces are left out.", "known_error": "It usually reads low, and it failed its check on changes. For about 35 chalcogenide glasses and films at room temperature, it gave a median of about 0.75 of the measured value, and 0.6 to 1.15 for eight in ten. Most bulk selenides read about 0.7, as did Ge₂Sb₂Te₅, the best-measured film, while one laboratory's films and two Te-rich glasses mostly read high. It followed the changes among bulk Ge–Ga–Se glasses, but among like tellurides it did worse than assuming none. Other temperatures are unchecked, and many such glasses soften or crystallise below 600 K.", "at_300_k_w_per_m_k": 0.199, "along_x_y_and_z_at_300_k_w_per_m_k": [0.205, 0.17, 0.222], "by_temperature_w_per_m_k": {"100 K": 0.173, "150 K": 0.187, "200 K": 0.194, "250 K": 0.197, "300 K": 0.199, "400 K": 0.201, "500 K": 0.202, "600 K": 0.202}}, "dielectric_response": {"method": "Perturbation theory in r²SCAN+rVV10 by our DFT code, on one shifted k-point, with the ions' part from the harmonic modes at Γ. One soft mode can dominate that part in a cell.", "known_error": "These weren't checked against measurements, and defect levels in a quenched cell's gap can inflate them. In 99 chalcogenide cells the electronic constant was a median 6% above that of a method in VASP, and the static one 9%. In this cell, the program warned that the k-points may be too few for this response.", "electronic_dielectric_constant": 9.62, "static_dielectric_constant": 26.7, "mean_born_charges_e": {"Ge": 1.98, "S": -2.13, "Sb": 2.26, "Se": -1.72}}, "run_times": ["r²SCAN+rVV10 relaxation, perturbation theory with a field and Allen–Feldman sums in our DFT code (101 atoms): 857 s on 16 vCPUs (AMD EPYC)."]}